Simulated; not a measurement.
{"formula": "Sr2AuAl7", "space_group": "P4mm", "property": "surface energy and work function", "of": {"face": "(1 0 0)", "terminations": ["SrAuAl3, with SrAl4 at 2.17 Å beneath it as cut", "SrAl4, with SrAuAl3 at 2.17 Å beneath it as cut"]}, "method": {"name": "r²SCAN on a slab", "program": "dft", "known_error": "In our r²SCAN tests, work functions were 0.2 eV too low on average and up to 0.7 (37 faces of 16 crystals), and five elements' mean surface energies within 21% of measurement; compounds' are untested."}, "notes": ["The surface stress is rough: in our test on one face of a metal, it went from 0.8 to 1.9 N/m with the mesh and the thickness.", "The cut breaks 20.0 Sr–Al (3.30 to 3.66 Å), 14.0 Al–Al (2.69 to 3.07 Å), 4.0 Sr–Au (3.36 Å) and 2.0 Au–Al (2.62 Å) bonds per nm², for the two new faces together.", "The slab's two sides differ, so its energy and stress are their means, and any pair of numbers is in the order of the terminations.", "The slab is bare and stoichiometric. A learned potential (PET-OMat) chose its cut and starting positions, from which r²SCAN relaxed it, with its middle held. A reconstruction may have been missed, and no other thickness was tried.", "The values leave out spin–orbit coupling."], "caution": "The crystal's structure or ground state is in some doubt; see the notes after the results.", "structure": {"cell": {"a": 4.343, "c": 11.492}, "sites": [["Sr", "1a", 0, 0, 0], ["Sr", "1b", 0.5, 0.5, 0.4958], ["Au", "1a", 0, 0, 0.378], ["Al", "1a", 0, 0, 0.6019], ["Al", "1b", 0.5, 0.5, 0.1115], ["Al", "1b", 0.5, 0.5, 0.8815], ["Al", "2c", 0.5, 0, 0.2505], ["Al", "2c", 0.5, 0, 0.7439]], "relaxed_in": "r²SCAN", "starting_structure": "a guess, made by putting other elements into another crystal's structure, and relaxing or resizing it with learned potentials", "slab": {"atoms": 30, "thickness_A": 13.0, "surface_cell": {"a": 4.34, "b": 11.49, "gamma": 90.0}}}, "values": {"mean_surface_energy_J_per_m2": 0.98, "work_function_eV": [3.79, 3.68], "mean_tensile_surface_stress_averaged_over_directions_N_per_m": 1.5, "outer_atoms_move_out_from_slab_middle_A": [{"Sr": 0.09, "Au": -0.05, "Al": {"least": -0.04, "greatest": 0.18}}, {"Sr": 0.05, "Al": {"least": -0.12, "greatest": 0.18}}]}, "ground_state": {"method": "r²SCAN", "program": "dft", "energy_above_hull_meV_per_atom": 0, "magnetic_order": "none"}, "notes_on_the_results": {"notes": ["The remaining notes are on the crystal's structure and ground state.", "Learned potentials relaxed some other structures of this formula and put them higher, and DFT didn't calculate them, so one may still be lower."]}, "run_times": {"this_property": ["The learned potential PET-OMat, first guess at the structure, which DFT may not use (10 atoms): 9 s on 4 vCPUs (AMD EPYC).", "The learned potential PET-OMat, screening and relaxations of candidate slabs, 3 runs (at most 112 atoms): from 19 s (1 face) to 5.5 min (13 faces) on 16 vCPUs, summing to 6.4 min.", "r²SCAN relaxation in a fixed cell, 4 runs (cell with vacuum): from 10 s (10 atoms, 81 k-points, 4 steps) to 55 s (40 atoms, 18 k-points, 6 steps) on 16 vCPUs (AMD EPYC), summing to 2.6 min.", "r²SCAN single point, 7 runs: from 9 s (10 atoms, 1,014 k-points) to 54 s (40 atoms, 45 k-points, cell with vacuum) on 16 vCPUs (AMD EPYC), summing to 3.1 min.", "r²SCAN single point (10 atoms, 169 k-points, cell with vacuum): 15 s on 4 vCPUs (AMD EPYC).", "Together these used 3.2 vCPU-hours.", "These runs were for 4 cuts of its faces together."]}}